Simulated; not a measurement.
{"formula": "VW8Mo4", "space_group": "R-3m", "property": "electric field gradients and quadrupole couplings", "method": {"name": "r²SCAN", "program": "dft", "known_error": "In our tests on 74 crystals, 83 quadrupole couplings of various elements lay typically 10% from the measured ones, and within 25% four times in five, though small ones can be far off."}, "notes": ["Spin–orbit coupling is left out, which can move the gradients at and beside W. In our tests it moved some heavy elements' by next to nothing, and Bi's in Bi₂Se₃ by over half."], "caution": "Some of these results are doubtful; see the notes after them.", "structure": {"cell": {"a": 4.455, "c": 35.44}, "sites": [["V", "3a", 0, 0, 0], ["W", "6c", 0, 0, 0.0761], ["W", "6c", 0, 0, 0.2311], ["W", "6c", 0, 0, 0.3083], ["W", "6c", 0, 0, 0.4612], ["Mo", "6c", 0, 0, 0.1537], ["Mo", "6c", 0, 0, 0.3838]], "relaxed_in": "r²SCAN", "starting_structure": "a calculated one from the Alexandria database"}, "values": {"sites": null}, "ground_state": {"method": "r²SCAN", "program": "dft", "energy_above_hull_meV_per_atom": 10, "magnetic_order": "none"}, "notes_on_the_results": {"notes": ["The gradients are for atoms at rest. Vzz is the tensor's principal value of largest size, in 10²¹ V/m², and η its asymmetry. C_Q is the size of eQVzz/h, for ⁵¹V, which has spin 7/2 and Q = −52 mb (Stone, IAEA, INDC(NDS)-0833, 2021). A site's number counts its element's sites in the structure's order. None is given as a value, since a gradient at V didn't settle.", "The gradient at V didn't settle, since its Vzz of about −0.06 changes by 0.05 on a coarser mesh of k-points.", "Vzz at other sites: W1 +2.53, W2 +1.51, W3 −2.23, W4 +0.12, Mo1 −0.34, Mo2 +0.50. Vzz at W2, W4 and Mo1 is unsure, since it changes much with the k-points.", "At another element's site that isn't called unsure, a coarser mesh of k-points may change the gradient by up to a quarter, or by 0.04 × 10²¹ V/m² where it is small."]}, "run_times": {"this_property": ["r²SCAN single point with electric field gradients, 2 runs (13 atoms): 13 s (1,024 k-points) and 13 s (578 k-points) on 16 vCPUs (AMD EPYC)."]}}